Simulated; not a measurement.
{"property": "capture of carriers at a defect's level", "host": "wurtzite GaN", "formula": "GaN", "space_group": "P6_3mc", "defect": "Cd on a site of Ga next to Mn on a site of Ga", "symbol": "Cd_Ga–Mn_Ga", "level": "(+1/0)", "series": ["Capture at the levels of Cd_Ga–Mn_Ga in wurtzite GaN", "Capture at the (+1/0) level of Cd_Ga in wurtzite GaN, alone and with a neighbouring defect", "Capture at the (+1/0) level of Mn_Ga in wurtzite GaN, alone and with a neighbouring defect"], "method": "Every value is calculated by DFT, and not measured, in our plane-wave PAW DFT code. Each is under its method's name: the screened hybrid HSE06; DD-r²SCAN, which is r²SCAN with a share of 1/ε∞ = 0.184 of unscreened exact exchange; the middle-range hybrid HISS; or plain r²SCAN, whose gap is too narrow. The cell has 156 sites, on r²SCAN's lattice, with one mean-value k-point and smooth cutoffs centred on 480 eV (HSE06 and HISS) and 510 eV (DD-r²SCAN and r²SCAN). Each charge's start came from a search of many sites, shapes and spins in r²SCAN and HSE06, on an earlier build. HSE06 relaxed those starts. To find two states that a downhill path joins, one charge's structure is then given the other charge and relaxed. Each method relaxed both states at those spins, and followed each along the line through the minima, with closed shells kept unpolarised. Lower electronic states were searched for at both minima's structures, and not at the other points. The points take a looser SCF tolerance than the default, which moved a test's energy by under 0.2 meV. Where the carrier leaves its orbital on the defect, the difference of the two curves is extended as a straight line. Levels have Kumagai and Oba's correction (Phys. Rev. B 89, 195205), and count from that method's own band edges. The ions beyond the cell are added, as a second vibration that a point charge displaces, to the relaxation energies, Huang–Rhys factors, light, barriers and cross-sections. Cross-sections follow Alkauskas, Yan and Van de Walle (Phys. Rev. B 90, 075202), on each method's anharmonic curves. All take HSE06's electron–phonon coupling with the bands within 26 meV of the edge, uncorrected for the cell's charge, and a point charge's Sommerfeld factor at HSE06's harmonic mean mass. That analysis is by our own code. There is no spin–orbit coupling, dispersion term, vibrational entropy or narrowing of the gap by vibrations.", "lab_check": {"result": "This kind missed most of the marks that were set before it was compared with measurements. Only its levels passed. The figures are HSE06's, mostly for Si, Ge and GaN, and no gate oxide or silicon nitride was checked.", "levels": "Passed in HSE06 and DD-r²SCAN, and missed in the other two. 55 of 57 were found, and missed by 0.13 eV on average (10% of the gap), and by up to 0.67. DD-r²SCAN's missed by 0.13, HISS's by 0.18 and r²SCAN's by 0.28. Differences within a host missed by 0.14 eV, which is 90% of their mean size, though those over 0.2 eV had the right sign in 93% of pairs. The only three in oxides (Ga₂O₃ and ZnO) were all about 0.4 eV too shallow (34 to 71% of their depth). HSE06's gaps of GaN and AlN are 8% too narrow, and the other hybrids' 5 to 16% too wide. Oxides' gaps may be further off.", "relaxation_energies": "Missed. 20 were too large by 0.17 eV on average (53% of the measured mean), as an offset and not a factor, and the other hybrids' were larger still. In GaN about 0.07 eV of that comes from how the measured ones are defined. Changes within a host were good to 28%, and those over 0.1 eV had the right sign in 96% of pairs. Ten phonon energies were 37% too low, largely as they leave out the ions beyond the cell.", "light": "Missed. All 16 energies were too low, by 0.45 eV on average (17%; DD-r²SCAN's missed by 12% and HISS's by 11%) and by up to 1.3 in ZnO, though changes over 0.2 eV within a host all had the right sign. Ten widths in GaN were within 11% on average, but their order was unreliable.", "cross_sections": "Missed badly. 30 of 44 got a value. The 16 that release under three times their relaxation energy were off by a median factor of 10, and by up to 10⁵. The other 14 were off by a median factor of about 6,000, and by up to 10¹⁰ or more, nearly all too low, as were all 7 at attractive centres.", "barriers": "Missed. The cross-sections' own had a value for only 11, which missed by 0.02 eV on average, or as much as their size. Of the 16 classical barriers on the curves, 8 were under 0.1 eV, and the rest were 0.12 to 2.3 eV. So a high barrier or a small cross-section here doesn't show that the real capture is slow."}, "known_error": "A random sample, of 69 levels of 25 defects, was repeated in HSE06 in a cell about twice as large, at one k-point. In gaps over 2 eV the levels moved by 0.3% of the gap on average, the relaxation energies by 1.5% of their mean and the barriers by 5% of theirs. In narrower gaps those were 1.3%, 7% and 27%, the last mostly in a few cases. Cross-sections typically moved under twofold, but at worst by over 10⁵ (in Ge). By the later, fuller set of those repeats, about one in nine distances between the minima, and one in seven Huang–Rhys factors, moved by 10% or more. Searching 26 crossings in all coordinates changed their barriers by about 20% of their mean, and lowered 5 by over 0.1 eV. In a small cell, VASP's HSE06 repeated 172 sums of the two relaxation energies to 0.3% of their mean in the wider gaps, and to 0.5% in the narrower. In one more it ended in another electronic state, and was 55% higher. A barrier that rests on an extended curve is rough. Searching 61 defects again, with three times the random moves, found a lower state at 7 of their 183 stable charges (4%).", "definitions": "Q is the mass-weighted distance along the straight line from the higher charge's minimum (x = 0) to the lower's (x = 1). A charge's relaxation energy is its energy at the other's structure above its own minimum. Its phonon energy is from the cell's curvature along Q about that minimum, and its Huang–Rhys factor counts the phonons in its relaxation. A barrier on the curves is the least classical energy at which the two states meet, with the carrier at its band's edge. Tunnelling or a crossing off the line can make a real activation energy far lower, and a repulsive centre's field adds to it. Marcus's is (released − λ)²/4λ, for the mean relaxation energy λ, where the two are within twofold. A capture is inverted if it releases more than the final charge's relaxation energy. Light's energies are vertical ones, between the level and that band's edge. They're given where they lie in the gap and both charges keep the carrier on the defect, and don't show that it glows. A width is at half height, for a Gaussian. It takes one vibration along the line for all those in the cell, and so is narrower than they would give wherever soft and stiff ones both take part. A cross-section is for direct capture by many phonons alone, into one final structure, and is the coefficient over √(3kT/m), with the density-of-states mass. It leaves out capture through excited or hydrogen-like states, other vibrations, Auger capture and light, so a real one can be far larger. The carrier is taken to be in its band, though many oxides trap holes by themselves. A host's atom between the sites, with an empty site beside it, has sometimes just swung aside by about 1 Å, with its bonds whole. A small v is a vacancy.", "band_gap_eV": {"HSE06": 3.21, "DD-r²SCAN": 3.69, "HISS": 4.06, "r²SCAN": 2.36}, "level_above_valence_band_eV": {"HSE06": 0.85, "DD-r²SCAN": 1.0, "HISS": 0.84, "r²SCAN": 0.79}, "distance_between_the_minima_u½Å": {"HSE06": 1.38, "DD-r²SCAN": 1.39, "HISS": 1.4, "r²SCAN": 1.32}, "longest_move_of_an_atom_Å": {"HSE06": 0.13, "DD-r²SCAN": 0.13, "HISS": 0.13, "r²SCAN": 0.12}, "part_of_each_relaxation_energy_from_ions_beyond_the_cell_eV": 0.14, "states": [{"charge": 1, "net_spin_μB": 2, "structure_in_HSE06": "One Cd lies on a 4-fold site of Ga, with 4 N at 2.15 to 2.28 Å. One Mn lies on a 4-fold site of Ga, with 4 N at 1.73 to 1.83 Å. Those two atoms are 3.24 Å apart.", "relaxation_energy_eV": {"HSE06": 0.63, "DD-r²SCAN": 0.62, "HISS": 0.63, "r²SCAN": 0.57}, "phonon_energy_meV": {"HSE06": 50, "DD-r²SCAN": 49, "HISS": 50, "r²SCAN": 47}, "Huang_Rhys_factor": {"HSE06": 11.0, "DD-r²SCAN": 11.0, "HISS": 11.0, "r²SCAN": 11.0}}, {"charge": 0, "net_spin_μB": 3, "structure_in_HSE06": "One Cd lies on a 4-fold site of Ga, with 4 N at 2.16 to 2.26 Å. One Mn lies on a 4-fold site of Ga, with 4 N at 1.78 to 1.94 Å. Those two atoms are 3.21 Å apart.", "relaxation_energy_eV": {"HSE06": 0.74, "DD-r²SCAN": 0.75, "HISS": 0.81, "r²SCAN": 0.64}, "phonon_energy_meV": {"HSE06": 50, "DD-r²SCAN": 50, "HISS": 51, "r²SCAN": 48}, "Huang_Rhys_factor": {"HSE06": 14.0, "DD-r²SCAN": 14.0, "HISS": 14.0, "r²SCAN": 12.0}}], "electron_capture": {"reaction": "Cd_Ga–Mn_Ga(+1) + e⁻ → Cd_Ga–Mn_Ga(0)", "centre": "attractive", "energy_released_eV": {"HSE06": 2.36, "DD-r²SCAN": 2.69, "HISS": 3.22, "r²SCAN": 1.57}, "barrier_rests_on_an_extended_curve_in": "HSE06, DD-r²SCAN, HISS and r²SCAN", "Marcus's_barrier_eV": {"HSE06": 1.02, "DD-r²SCAN": 1.48, "HISS": 2.17, "r²SCAN": 0.39}, "emitted_light_eV": {"HSE06": 1.62, "DD-r²SCAN": 1.94, "HISS": 2.41, "r²SCAN": 0.93}, "its_width_at_0_K_eV": {"HSE06": 0.51, "DD-r²SCAN": 0.51, "HISS": 0.54, "r²SCAN": 0.46}, "absorbed_light_that_frees_the_carrier_eV": {"HSE06": 2.99, "DD-r²SCAN": 3.31, "HISS": 3.85, "r²SCAN": 2.14}, "doubts_on_the_cross_section": "In HSE06 the capture releases over three times its relaxation energy, where one vibration gives far too little, and other routes usually take over. The coupling along the line is very weak, as it is where symmetry forbids it, so other vibrations, or a band just past the edge, may carry the capture. An attractive centre often captures much faster through its hydrogen-like states.", "direct_multiphonon_cross_section_at_300_K_cm²": {"HSE06": 4.9e-24, "DD-r²SCAN": "under 1e-24", "HISS": "under 1e-24", "r²SCAN": 2.8e-20}, "in_HSE06": {"coupling_eV_per_u½Å": 0.0011, "coupling_taken_at": "Cd_Ga–Mn_Ga(0)", "Sommerfeld_factor_at_300_K": 7.4, "coefficient_at_300_K_cm³_per_s": 1.3e-16, "cross_section_cm²": {"150 K": 1.9e-24, "450 K": 2.4e-23}, "its_activation_energy_near_300_K_eV": 0.08}}, "hole_capture": {"reaction": "Cd_Ga–Mn_Ga(0) + h⁺ → Cd_Ga–Mn_Ga(+1)", "centre": "neutral", "energy_released_eV": {"HSE06": 0.85, "DD-r²SCAN": 1.0, "HISS": 0.84, "r²SCAN": 0.79}, "barrier_on_the_curves_eV": {"HSE06": 0.03, "DD-r²SCAN": 0.09, "HISS": 0.02, "r²SCAN": 0.03}, "Marcus's_barrier_eV": {"HSE06": 0.01, "DD-r²SCAN": 0.04, "HISS": 0.0, "r²SCAN": 0.01}, "emitted_light_eV": {"HSE06": 0.22, "DD-r²SCAN": 0.38, "HISS": 0.2, "r²SCAN": 0.22}, "absorbed_light_that_frees_the_carrier_eV": {"HSE06": 1.6, "DD-r²SCAN": 1.75, "HISS": 1.64, "r²SCAN": 1.43}, "doubts_on_the_cross_section": "The coupling is that of one of several orbitals of nearly the same energy, so the carrier's own may differ.", "direct_multiphonon_cross_section_at_300_K_cm²": {"HSE06": 1.4e-14, "DD-r²SCAN": 4.5e-15, "HISS": 1.5e-14, "r²SCAN": 1.3e-14}, "its_range_among_the_hybrids_in_decades": 0.5, "in_HSE06": {"coupling_eV_per_u½Å": 0.056, "coupling_taken_at": "Cd_Ga–Mn_Ga(+1)", "Sommerfeld_factor_at_300_K": 1.0, "coefficient_at_300_K_cm³_per_s": 1.4e-07, "cross_section_cm²": {"150 K": 1.8e-14, "450 K": 1.2e-14}, "its_activation_energy_near_300_K_eV": -0.01}}, "agreement_between_methods": {"the_level_lies": {"in the gap's lower half": "HSE06, DD-r²SCAN, HISS and r²SCAN"}, "the_lower_barrier_on_the_curves_is": {"the hole's": "HSE06, DD-r²SCAN, HISS and r²SCAN"}, "the_electron's_capture_is": {"inverted": "HSE06, DD-r²SCAN, HISS and r²SCAN"}, "the_hole's_capture_is": {"inverted": "HSE06, DD-r²SCAN, HISS and r²SCAN"}, "range_of_λ_among_the_hybrids_as_percent_of_its_mean": 5}, "atoms_in_HSE06": {"orbital_that_takes_the_carrier": "By Löwdin's projections at x = 0.5 and one k-point, which can make like atoms differ, it has 40% on Mn1 (mostly d), 19% on N3 (mostly p) and 19% on N2 (mostly p), and 2% on the half of the atoms that is furthest from the defect.", "bonds_and_near_distances_that_change_most_Å_from_+1_to_0": ["N3–Mn1 1.822 → 1.936", "N2–Mn1 1.822 → 1.933", "N2–Ga1 2.036 → 1.942", "Ga2–N3 2.035 → 1.941", "N4–Mn1 1.832 → 1.887", "N1–Mn1 1.730 → 1.784"], "columns": "atom | place at x = 0, in Å from the defect's middle | move to x = 1, in Å | moments at x = 0 and 1, in μB | Bader charges likewise", "nearest_atoms": ["Cd1 | 0.82 0.47 1.32 | -0.03 -0.01 -0.02 | 0.01 0.00 | 1.02 1.02", "Mn1 | -0.82 -0.47 -1.32 | 0.00 0.00 0.00 | 2.05 2.93 | 1.69 1.65", "N1 | -0.99 -0.57 0.40 | -0.03 -0.02 0.05 | -0.03 -0.07 | -1.37 -1.43", "N2 | -2.31 0.40 -1.92 | -0.07 0.10 0.00 | -0.03 0.04 | -1.49 -1.63", "N3 | -0.81 -2.19 -1.92 | 0.05 -0.12 0.00 | -0.03 0.04 | -1.49 -1.64", "N4 | 0.69 0.40 -1.88 | 0.05 0.03 -0.02 | -0.04 -0.06 | -1.50 -1.55", "N5 | 0.79 0.46 3.47 | 0.00 0.00 -0.01 | 0.00 0.00 | -1.64 -1.65", "N6 | 0.79 2.50 0.60 | 0.00 0.00 -0.01 | 0.00 0.00 | -1.65 -1.65", "N7 | 2.56 -0.57 0.60 | 0.00 0.00 -0.01 | 0.00 0.00 | -1.65 -1.65", "Ga1 | -2.37 2.33 -1.28 | -0.02 0.01 -0.01 | 0.01 0.02 | 1.69 1.69", "Ga2 | 0.83 -3.22 -1.28 | -0.01 -0.03 -0.01 | 0.01 0.02 | 1.69 1.69"]}, "curves_in_HSE06": {"columns": "x | Q in u½Å | the cell's energy in eV above its own minimum, of Cd_Ga–Mn_Ga(+1) | of Cd_Ga–Mn_Ga(0). Brackets mark a point that the curve leaves out, as one charge's electrons are changing their state there or before it, and a dash one that wasn't obtained.", "points": ["-1.94 | -2.67 | 2.621 | –", "-1.46 | -2.01 | 1.419 | –", "-0.99 | -1.37 | 0.620 | –", "-0.51 | -0.70 | 0.156 | (1.311)", "0.00 | 0.00 | 0.000 | 0.601", "0.25 | 0.34 | 0.034 | 0.333", "0.50 | 0.69 | 0.132 | 0.146", "0.75 | 1.03 | 0.286 | 0.036", "1.00 | 1.38 | 0.488 | 0.000", "1.49 | 2.05 | 0.999 | 0.133", "2.05 | 2.82 | (1.568) | 0.587", "2.64 | 3.64 | – | 1.386", "3.28 | 4.52 | – | 2.581"]}, "host_crystal": {"primitive_cell_Å": ["3.1839 0.0000 0.0000", "-1.5920 2.7574 0.0000", "0.0000 0.0000 5.1846"], "supercell_matrix": [[3, -1, 1], [-2, -3, 2], [1, -2, -2]], "nearest_image_Å": 12.6, "means_over_directions_in_r²SCAN": {"optical_permittivity": 5.43, "static_permittivity": 9.95, "mean_longitudinal_optical_phonon_meV": 91}, "masses_of_one_band_and_valley_in_HSE06": {"electron": {"density_of_states": 0.2, "harmonic_mean": 0.2}, "hole": {"density_of_states": 1.4, "harmonic_mean": 0.51}}}, "run_times": ["HSE06 relaxation and search for lower electronic states in our DFT code, 3 runs (156 atoms): 26 to 40 s each on one H100.", "HSE06 in our DFT code: both charges' relaxations, the points of both curves, and the searches for lower electronic states (156 atoms): 245 s on one H100.", "HSE06 relaxation of the perfect supercell, and band edges in the primitive cell, in our DFT code (156 atoms): 19 s on one H200.", "HSE06 electron–phonon couplings with the band edges in our DFT code (156 atoms): 165 s on one H100.", "DD-r²SCAN in our DFT code: both charges' relaxations, the points of both curves, and the searches for lower electronic states (156 atoms): 339 s on one H100.", "DD-r²SCAN relaxation of the perfect supercell, and band edges in the primitive cell, in our DFT code (156 atoms): 17 s on one H200.", "HISS in our DFT code: both charges' relaxations, the points of both curves, and the searches for lower electronic states (156 atoms): 283 s on one H100.", "HISS relaxation of the perfect supercell, and band edges in the primitive cell, in our DFT code (156 atoms): 28 s on one H200.", "r²SCAN in our DFT code: both charges' relaxations, the points of both curves, and the searches for lower electronic states (156 atoms): 1,101 s on 32 vCPUs (AMD EPYC 9755).", "r²SCAN relaxation of the perfect supercell, and band edges in the primitive cell, in our DFT code (156 atoms): 12 s on one H200."]}